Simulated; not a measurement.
{"formula": "SrAuZnSn2", "space_group": "I-4m2", "property": "relaxed structure and formation energy", "method": {"name": "r²SCAN", "program": "dft", "known_error": "On alloys and other crystals with few anions or none in our tests, it missed measured formation enthalpies by 0.05 eV per atom and volumes by 1.5% on average. Its competing phases and elements may have used any of our builds. Put on one zero, their energies agreed within 0.13 meV per atom in nine of ten, but about one magnetic run in fifty ended in another state."}, "notes": ["A learned potential took the relaxation's first steps, and DFT finished it. No distortion of lower symmetry was looked for, except any that an order of spins or orbitals brings, so the crystal may be unstable against one.", "The values with spin–orbit coupling rest on a further run, with no atom moved. All the others leave it out.", "The hull is built from a list of measured and predicted phases of these elements, in the same method. Most of those were relaxed by a learned potential and then loosely by DFT, which in a few left the potential's cell as it was.", "In our tests the cohesive energies of 22 transition metals missed by 0.4 eV per atom on average, and a compound carries its elements' errors in proportion.", "The states at the Fermi level are averaged over about 0.1 eV.", "The formation energy is relative to fcc Sr (ferromagnetic in r²SCAN, unlike the real metal; the moments lower that metal by about 8 meV per Sr atom), fcc Au, hcp Zn and grey Sn.", "Our list of phases has no other structure of this formula, so none was compared.", "r²SCAN puts grey tin, the reference for Sn, about 0.1 eV per atom too far below white tin, the metal (against the real difference in Mehl et al., arXiv:2010.07168). So a metal's formation energy can be about 0.1 eV too high for each Sn atom, as our fit to measured intermetallics also finds, with a wide scatter. That changes its energy above the hull only where elemental Sn is a competing phase."], "values": {"formation_energy_eV_per_atom": -0.464, "energy_above_hull_meV_per_atom": 42, "cohesive_energy_eV_per_atom": 3.11, "band_gap_eV": 0.0, "states_at_fermi_level_per_eV_per_atom": 0.24, "unenhanced_sommerfeld_coefficient_mJ_per_K2_per_mol_of_atoms": 0.57, "density_g_per_cm3": 7.82, "volume_Å3_per_atom": 24.94, "magnetic_order": "none", "formation_energy_with_spin_orbit_eV_per_atom": -0.467, "band_gap_with_spin_orbit_eV": 0.0, "states_at_fermi_level_with_spin_orbit_per_eV_per_atom": 0.25, "dimensions_of_bonding": 3, "is_polar": false, "nearest_neighbours_Å": {"Au–Sn": 2.75, "Zn–Sn": 2.75, "Sr–Sn": 3.58}, "neighbours": {"Sr": "8 Sn at 3.58 Å, 4 Au at 3.71 Å and 4 Zn at 3.71 Å", "Au": "4 Sn at 2.75 Å, 4 Zn at 3.28 Å and 4 Sr at 3.71 Å", "Zn": "4 Sn at 2.75 Å, 4 Au at 3.28 Å and 4 Sr at 3.71 Å", "Sn": "2 Au at 2.75 Å, 2 Zn at 2.75 Å, 1 Sn at 2.85 Å and 4 Sr at 3.58 Å"}, "lowest_mixture_of_other_formulas": [{"formula": "SrAuSn", "space_group": "Pnma", "share_of_atoms": 0.549, "formation_energy_eV_per_atom": -0.815, "structure_is_from": "the Materials Project"}, {"formula": "Sn", "share_of_atoms": 0.217}, {"formula": "Sr4Zn51", "space_group": "R-3", "share_of_atoms": 0.175, "formation_energy_eV_per_atom": -0.219, "structure_is_from": "the Materials Project"}, {"formula": "SrAu4Zn9", "space_group": "I4/mcm", "share_of_atoms": 0.059, "formation_energy_eV_per_atom": -0.346, "structure_is_by_analogy": true}], "energy_above_that_mixture_meV_per_atom": 42}, "structure": {"cell": {"a": 4.637, "c": 11.598}, "sites": [["Sr", "2a", 0, 0, 0], ["Au", "2c", 0, 0.5, 0.25], ["Zn", "2d", 0, 0.5, 0.75], ["Sn", "4e", 0, 0, 0.3771]], "relaxed_in": "r²SCAN", "before_relaxation": {"source": "a calculated one from the Alexandria database", "space_group": "I-4m2", "cell": {"a": 4.731, "c": 11.52}, "sites": [["Sr", "2a", 0, 0, 0], ["Au", "2c", 0, 0.5, 0.25], ["Zn", "2d", 0, 0.5, 0.75], ["Sn", "4e", 0, 0, 0.3758]]}}, "notes_on_the_results": {"notes": ["No lower state came from starting with parallel spins."]}, "run_times": {"relaxation_and_ground_state": ["The learned potential PET-MAD, first guess at the structure, which DFT may not use (5 atoms): 12 s on 4 vCPUs (AMD EPYC).", "r²SCAN single point, 5 runs (5 atoms): from 7 s (75 k-points, spin-polarised) to 15 s (864 k-points) on 4 vCPUs (AMD EPYC), summing to 48 s.", "r²SCAN relaxation (5 atoms, 288 k-points, 4 steps): 15 s on 4 vCPUs (AMD EPYC).", "r²SCAN relaxation (5 atoms, 864 k-points, 5 steps): 12 s on 16 vCPUs (AMD EPYC).", "r²SCAN single point with band energies (5 atoms, 400 k-points, bands at 153 k-points): 23 s on 4 vCPUs (AMD EPYC).", "r²SCAN single point with density of states (5 atoms, 147 k-points, 1,176-point k-mesh for the density of states): 14 s on 4 vCPUs (AMD EPYC).", "r²SCAN+SOC single point with density of states (5 atoms, 147 k-points, 1,176-point k-mesh for the density of states): 15 s on 16 vCPUs (AMD EPYC).", "Together these used 15 vCPU-minutes."]}}